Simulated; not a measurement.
{"formula": "Yb2WO6", "space_group": "P2/c", "property": "electric field gradients and quadrupole couplings", "method": {"name": "r²SCAN", "program": "dft", "known_error": "In our tests on 74 crystals, none a known magnet or with a U, 83 quadrupole couplings lay typically 10% from the measured ones, but small ones can be far off, and in four salts with nearly degenerate d orbitals Fe's Mössbauer splittings were mostly 1.6 to 3 times too large."}, "notes": ["The gradients are for atoms at rest. Vzz is the tensor's principal value of largest size. A coupling is the size of eQVzz/h, for the isotope's tabulated quadrupole moment Q (Stone, IAEA, INDC(NDS)-0833, 2021). A site's number counts its element's sites in the structure's order.", "Spin–orbit coupling is left out, which can move the gradients at and beside Yb and W. In our tests it moved some heavy elements' by next to nothing, and Bi's in Bi₂Se₃ by over half.", "We haven't compared a gradient at W with measurement, so the known error doesn't cover it.", "The gradients are those of the magnetic state, whose order, uneven filling of the orbitals or slight distortion can give a site a gradient or an asymmetry that the structure's symmetry forbids. Where it makes a site's atoms differ, the largest is given. An NQR line leaves out the hyperfine field of that order, which would split it.", "The remaining notes are on the crystal's structure and ground state.", "r²SCAN binds trivalent Yb too weakly, by about 0.6 eV for each Yb atom beyond its usual error, and divalent YbCl₂ by 0.4, in our tests against measurement. It also puts Yb's filled 4f levels too high, which narrows the gap of a compound of divalent Yb or closes it.", "The ground state's band edges weren't searched for again with spin–orbit coupling, so its gap with that may be too wide. The ground state's two gaps alone don't show whether spin–orbit coupling has inverted the bands.", "Beside the open 4f shell of trivalent Ce, Eu or Yb, the gap in r²SCAN usually opens at the 4f levels, and was 4 to 8 times too narrow in our tests on five oxides.", "With spin–orbit coupling a gap in r²SCAN is usually too narrow, unless the bands are inverted, so it needn't be nearer the real one than the gap without.", "r²SCAN can choose the wrong magnetic order, or give one to a crystal that really has none."], "caution": "Some of these results are doubtful; see the notes after them.", "structure": {"cell": {"a": 7.527, "b": 5.268, "c": 11.254, "beta": 104.85}, "sites": [["Yb", "2e", 0, 0.1819, 0.25], ["Yb", "2f", 0.5, 0.2371, 0.25], ["Yb", "4g", 0.3019, 0.309, 0.9218], ["W", "4g", 0.2185, 0.2486, 0.6113], ["O", "4g", 0.0144, 0.1408, 0.8903], ["O", "4g", 0.132, 0.3526, 0.4495], ["O", "4g", 0.2121, 0.4856, 0.2292], ["O", "4g", 0.2827, 0.0338, 0.7711], ["O", "4g", 0.3548, 0.0196, 0.07], ["O", "4g", 0.4377, 0.4686, 0.6026]], "relaxed_in": "r²SCAN", "starting_structure": "a calculated one from the Materials Project"}, "values": {"sites": {"Yb1": {"Vzz_1e21_V_per_m2": null}, "Yb2": {"Vzz_1e21_V_per_m2": null}, "Yb3": {"Vzz_1e21_V_per_m2": null}, "W": {"Vzz_1e21_V_per_m2": -28.6, "asymmetry": 0.3}, "O1": {"Vzz_1e21_V_per_m2": -2.49, "asymmetry": 0.53, "Vzz_axis": "at 79° to its shortest bond (to W)", "isotope": "17O", "quadrupole_coupling_size_MHz": 1.54, "highest_NQR_line_MHz": 0.441}, "O2": {"Vzz_1e21_V_per_m2": -2.88, "asymmetry": 0.38, "Vzz_axis": "at 79° to its shortest bond (to W)", "isotope": "17O", "quadrupole_coupling_size_MHz": 1.78, "highest_NQR_line_MHz": 0.521}, "O3": {"Vzz_1e21_V_per_m2": 3.99, "asymmetry": 0.72, "Vzz_axis": "at 16° to its shortest bond (to W)", "isotope": "17O", "quadrupole_coupling_size_MHz": 2.47, "highest_NQR_line_MHz": 0.685}, "O4": {"Vzz_1e21_V_per_m2": -3.18, "asymmetry": 0.63, "Vzz_axis": "at 89° to its shortest bond (to W)", "isotope": "17O", "quadrupole_coupling_size_MHz": 1.97, "highest_NQR_line_MHz": 0.554}, "O5": {"Vzz_1e21_V_per_m2": 3.79, "asymmetry": 0.75, "Vzz_axis": "at 19° to its shortest bond (to W)", "isotope": "17O", "quadrupole_coupling_size_MHz": 2.35, "highest_NQR_line_MHz": 0.647}, "O6": {"Vzz_1e21_V_per_m2": -3.5, "asymmetry": 0.75, "Vzz_axis": "at 87° to its shortest bond (to W)", "isotope": "17O", "quadrupole_coupling_size_MHz": 2.16, "highest_NQR_line_MHz": 0.597}}}, "ground_state": {"method": "r²SCAN", "program": "dft", "energy_above_hull_meV_per_atom": 0, "magnetic_order": "ferromagnetic", "kind_of_order_is_decided_in_this_method": false}, "notes_on_the_results": {"notes": ["In 10²¹ V/m², Vzz comes out as +6.83 (asymmetry 0.74) at Yb1, +11.8 (asymmetry 0.74) at Yb2 and +6.24 (asymmetry 0.88) at Yb3. That isn't given as a value, since the f shell may be partly filled, and this calculation can't be relied on for which of its orbitals are filled.", "Where the asymmetry is near 1, Vzz's sign and axis say little.", "The remaining notes are on the crystal's structure and ground state.", "Learned potentials relaxed some other structures of this formula and put them higher, and DFT didn't calculate them, so one may still be lower.", "The magnetic order is undecided, since the lowest states are too close to rank with confidence.", "The gap depends on the order: in r²SCAN and on the same k-points, another state, with opposed spins and no net moment, has a gap that is 0.06 eV wider."]}, "run_times": {"this_property": ["r²SCAN single point with electric field gradients, 2 runs (36 atoms, 96 k-points, spin-polarised): 4.0 to 4.8 min each on 16 vCPUs (AMD EPYC).", "r²SCAN single point (36 atoms, 96 k-points, spin-polarised): 5.5 min on 16 vCPUs (AMD EPYC).", "Together these used 3.8 vCPU-hours."]}}